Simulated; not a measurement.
{"formula": "Li3BiO(OH)4·2H2O", "space_group": "P-1", "property": "Bader charges", "method": {"name": "r²SCAN+rVV10, with Bader's analysis of the density", "program": "our DFT code", "known_error": "In our tests on over 100 crystals, our DFT code's and VASP's mean charges of an element differed by 0.01 e in the median, and by about 0.3 e at most, in perchlorates, where our DFT code's match a calculation with all the electrons."}, "notes": ["Sites are numbered by element in the order of the structure's list, and are given only where an element's atoms differ by 0.05 e or more.", "A Bader charge is not an oxidation state: in a salt it's usually smaller, and in an alloy it also counts how the atoms share the space.", "Our own script averages the atoms' charges, and gives any maximum of the density on a bond between two like atoms of a non-metal or metalloid to those atoms.", "The values leave out spin–orbit coupling.", "The remaining notes are on the crystal's structure and ground state.", "Without spin–orbit coupling, a wide gap in r²SCAN+rVV10 of an oxide of Bi is typically within about 10% of the measured edge of absorption.", "With spin–orbit coupling a gap in r²SCAN+rVV10 is usually too narrow, so it needn't be nearer the real one than the gap without."], "caution": "The crystal's structure or ground state is in some doubt; see the notes after the results.", "values": {"mean_charges_e": {"Li": 0.91, "Bi": 1.87, "O": -1.34, "H": 0.6}, "charges_of_unlike_sites_e": {"O1": -1.37, "O2": -1.33, "O3": -1.36, "O4": -1.32, "O5": -1.31, "O6": -1.37, "O7": -1.31, "H1": 0.58, "H2": 0.63, "H3": 0.62, "H4": 0.57, "H5": 0.61, "H6": 0.63, "H7": 0.57, "H8": 0.57}, "mean_basin_volumes_Å3": {"Li": 3.1, "Bi": 21.2, "O": 15.4, "H": 1.8}}, "structure": {"cell": {"a": 6.268, "b": 6.856, "c": 7.814, "alpha": 88.69, "beta": 92.2, "gamma": 65.59}, "sites": [["Li", "2i", 0.0185, 0.155, 0.3825], ["Li", "2i", 0.1956, 0.3781, 0.5997], ["Li", "2i", 0.3321, 0.6294, 0.3765], ["Bi", "2i", 0.4661, 0.8855, 0.6862], ["O", "2i", 0.0812, 0.1237, 0.6315], ["O", "2i", 0.0967, 0.1213, 0.1216], ["O", "2i", 0.164, 0.3977, 0.3579], ["O", "2i", 0.2526, 0.6941, 0.1031], ["O", "2i", 0.2484, 0.3768, 0.9203], ["O", "2i", 0.3203, 0.6177, 0.6425], ["O", "2i", 0.4464, 0.8562, 0.4196], ["H", "2i", -0.0033, 0.8304, 0.2625], ["H", "2i", 0.0491, 0.8139, 0.9564], ["H", "2i", 0.1598, 0.963, 0.1125], ["H", "2i", 0.0986, 0.4445, 0.2427], ["H", "2i", 0.2089, 0.2757, -0.0117], ["H", "2i", 0.2445, 0.4923, -0.0002], ["H", "2i", 0.3189, 0.5627, 0.757], ["H", "2i", 0.4076, 0.6875, 0.0839]], "relaxed_in": "r²SCAN+rVV10", "starting_structure": "a calculated one from the Alexandria database"}, "ground_state": {"method": "r²SCAN+rVV10", "program": "our DFT code", "energy_above_hull_meV_per_atom": 22, "magnetic_order": "none"}, "notes_on_the_results": {"notes": ["The remaining notes are on the crystal's structure and ground state.", "The crystal's relaxation moved far from the starting structure."]}, "run_times": {"this_property": ["Our DFT code, r²SCAN+rVV10 single point with Bader charges (38 atoms, 144 k-points): 37 s on 16 vCPUs (Intel Xeon)."]}}